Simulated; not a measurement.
{"formula": "Er2Te4SO14", "space_group": "P-1", "property": "refractive index and optical absorption", "method": {"name": "r²SCAN by independent particles, moved to HSE06's gap, without excitons, local fields, phonons or spin–orbit coupling", "program": "our DFT code", "known_error": "We have no test with 4f electrons held in the core, and in our tests on 54 other crystals with direct gaps over 1.2 eV, it missed the refractive index measured below the gap by 3% on average."}, "notes": ["Local fields, which are strong in a molecule or a molecular ion, would lower the index most along its bonds, and can halve the birefringence. If p, d or f levels of Te form a band edge, spin–orbit coupling mixes them, which can brighten a weak or forbidden transition, though not one that parity forbids, and can shrink the spread between polarisations. The 4f electrons of Er are held in the core, so every transition from or to them is missing, and the real crystal can absorb light below these onsets.", "Coordinates of k are in the reciprocal axes of the conventional cell.", "The remaining notes are on the crystal's structure and ground state.", "Er is calculated as trivalent, with its 4f electrons held in the core, so their moment and levels are left out. Its PAW file is pslibrary's, regenerated with an added f projector that was set by agreement with VASP.", "The gap in r²SCAN is usually too narrow, but the 4f levels that are left out, above all Pr's and Tb's, can really lie inside a wide gap, and make the real one narrower still.", "The ground state's values with spin–orbit coupling are our DFT code's without it, plus the changes that VASP finds in r²SCAN, since our DFT code can't add it with our PAW files that hold 4f electrons in the core."], "values": {"refractive_index_at_long_wavelengths": 1.97, "electronic_permittivity": 3.87, "refractive_index_at_589_nm": 2.01, "refractive_index_at_589_nm_by_polarisation": {"at 18° from b": 1.94, "at 41° from c": 2.02, "at 19° from a": 2.06}, "birefringence_at_long_wavelengths": 0.106, "birefringence_at_589_nm": 0.117, "abbe_number": 32, "onset_of_direct_absorption_at_1_per_μm_eV": 5.0, "onset_above_band_gap_eV": 0.11, "onset_of_direct_absorption_at_10_per_μm_eV": 5.27, "direct_absorption_at_589_nm_per_μm": 0, "efficiency_of_an_ideal_solar_cell_0.5_μm_thick_by_direct_absorption_percent": 0.0}, "structure": {"cell": {"a": 6.786, "b": 9.318, "c": 9.864, "alpha": 90.18, "beta": 72.82, "gamma": 88.88}, "sites": [["Er", "2i", 0.1286, 0.1951, 0.4211], ["Er", "2i", 0.2514, 0.9798, 0.7184], ["Te", "2i", 0.1219, 0.2522, 0.0429], ["Te", "2i", 0.2666, 0.8993, 0.2139], ["Te", "2i", 0.4292, 0.6366, 0.8568], ["Te", "2i", 0.4444, 0.6961, 0.4588], ["S", "2i", 0.0192, 0.4532, 0.7145], ["O", "2i", 0.023, 0.9258, 0.3687], ["O", "2i", 0.0229, 0.3777, 0.582], ["O", "2i", 0.0797, 0.4023, 0.2842], ["O", "2i", 0.0834, 0.1222, 0.1956], ["O", "2i", 0.0971, 0.6257, 0.1593], ["O", "2i", 0.1732, 0.1127, 0.904], ["O", "2i", 0.2221, 0.812, 0.5629], ["O", "2i", 0.2282, 0.7832, 0.8781], ["O", "2i", 0.2349, 0.473, 0.7172], ["O", "2i", 0.3548, 0.1637, 0.5628], ["O", "2i", 0.3969, 0.7353, 0.2781], ["O", "2i", 0.4082, 0.0301, 0.2934], ["O", "2i", 0.4218, 0.2532, 0.0432], ["O", "2i", 0.4328, 0.3191, 0.3309]], "relaxed_in": "r²SCAN", "starting_structure": "a measured one from the Crystallography Open Database"}, "ground_state": {"method": "r²SCAN", "program": "our DFT code", "energy_above_hull_meV_per_atom": 0, "magnetic_order_without_4f_moments": "none"}, "notes_on_the_results": {"notes": ["Every transition is moved up by 0.91 eV, which makes the least direct gap 4.93 eV, as in HSE06. The band gap in HSE06 is 4.88 eV, and without phonons nothing is absorbed between the two.", "The transition across r²SCAN's least direct gap, at a point near k = (0.43, −0.21, 0.68), is weak: its Kane energy 2|p|²/m is 0.06 eV, as a mean over polarisations. The first transition at that point whose mean Kane energy is 1 eV or more lies 0.47 eV higher.", "Some polarisation reaches 1 per μm at 4.95 eV, and at 5.19 eV all of them do, a spread of 0.23 eV. The first polarisation lies at 28° from c and the last at 34° from b, 84° apart.", "Up to 12 eV, the mean ε₂, smoothed by 0.1 eV, has peaks of 4.4 at 7.1 eV and 4.1 at 9.5 eV.", "The onsets share the error of HSE06's gap. In our tests on crystals other than halides to which it gave 4 to 6 eV, HSE06 missed 14 measured band gaps by 0.4 eV on average, nearly always too narrow, and 28 edges of absorption by as much, either way."]}, "run_times": {"this_property": ["Our DFT code, HSE06 single point with band energies (42 atoms, 12 k-points, bands at 8 k-points): 13 min on 16 vCPUs (AMD EPYC).", "Our DFT code, r²SCAN single point with independent-particle optics (42 atoms, 32 k-points, 323 bands, k·p interpolation between the k-points): 87 s on 16 vCPUs (AMD EPYC).", "Our DFT code, r²SCAN single point with independent-particle optics (42 atoms, 32 k-points, 1 k-point for the optics, 93 empty bands): 44 s on 16 vCPUs (AMD EPYC).", "Together these used 4.1 vCPU-hours."]}}